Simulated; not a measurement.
{"formula": "La2YMg3Ir2Pt", "space_group": "Amm2", "property": "Mössbauer parameters", "of": {"nucleus": "193Ir"}, "method": {"name": "r²SCAN", "program": "dft", "known_error": "These runs use's own PAW data, which differ from the ground state's."}, "notes": ["Spin–orbit coupling is left out, which can move the gradients at and beside Ir and Pt. In our tests it moved some heavy elements' by next to nothing, and Bi's in Bi₂Se₃ by over half."], "values": {"sites": {"Ir": {"isomer_shift_mm_per_s": 2.31, "quadrupole_splitting_mm_per_s": 2.82, "Vzz_1e21_V_per_m2": 17.1, "asymmetry": 0.65, "Vzz_axis": "along a"}}}, "structure": {"cell": {"a": 4.107, "b": 13.022, "c": 7.41}, "sites": [["La", "4d", 0, 0.2106, 0], ["Y", "2a", 0, 0, 0.3742], ["Mg", "2b", 0.5, 0, 0.0334], ["Mg", "4e", 0.5, 0.1169, 0.6641], ["Ir", "4e", 0.5, 0.1627, 0.2861], ["Pt", "2a", 0, 0, 0.7803]], "relaxed_in": "r²SCAN", "starting_structure": "a calculated one from the Open Quantum Materials Database"}, "ground_state": {"method": "r²SCAN", "program": "dft", "energy_above_hull_meV_per_atom": 0, "magnetic_order": "none"}, "notes_on_the_results": {"notes": ["The parameters are for atoms at rest. Velocities are for the γ ray of 73 keV. The splitting has the sign of eQVzz, for the ground level's tabulated quadrupole moment Q of +751 mb (Stone, IAEA, INDC(NDS)-0833, 2021).", "By Löwdin's projections in the DFT code, Ir's d orbitals hold 8.33 electrons, and dxy + dx²−y² − (dxz + dyz)/2 − dz² is +0.02, with z along the axis of Vzz. These counts move charge from anions to cations, so they compare only between sites with like neighbours, and to about 0.03 electron. A positive imbalance makes Vzz more positive, but uneven p orbitals, which aren't counted, often outweigh it.", "The isomer shift is against Ir metal, from the density at the nucleus by a straight line that is fitted to the measured shifts of 7 sites. So few sites make the known error itself unsure, and five of them are complex ions, which we calculated in salts of our own choice."]}, "run_times": {"this_property": ["r²SCAN single point with electric field gradients (9 atoms, 2,112 k-points): 4.2 min on 4 vCPUs (Intel Xeon).", "r²SCAN single point with electric field gradients on a coarser k-mesh as a check (9 atoms, 1,040 k-points): 2.9 min on 4 vCPUs (Intel Xeon).", "r²SCAN single point (9 atoms, 480 k-points): 54 s on 4 vCPUs (AMD EPYC).", "Together these used 32 vCPU-minutes."]}}